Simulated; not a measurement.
{"formula": "CsTl2ZnBr5", "space_group": "I4/mcm", "property": "effective masses", "method": {"name": "r²SCAN+rVV10 without spin–orbit coupling or phonons, as the bare bands' conductivity masses, averaged over each edge's carriers at 300 K", "program": "The DFT code and BoltzTraP2 26.3.1", "known_error": "Without spin–orbit coupling, masses in compounds of Tl, Pb, Bi, Po or At can be far off, and in our tests on two lead chalcogenides were about four times the measured ones or more."}, "notes": ["A carrier's mass is the harmonic mean over directions.", "The distance to the next band is the least at one k-point, among the states within 0.1 eV of the edge.", "Spin–orbit coupling on its heavy atoms can change the masses markedly.", "Coordinates of k are in the reciprocal axes of the conventional cell.", "The remaining notes are on the crystal's structure and ground state.", "Without spin–orbit coupling, the gap in r²SCAN+rVV10 of a halide of Tl or Pb is typically about 10% too narrow.", "With spin–orbit coupling a gap in r²SCAN+rVV10 is usually too narrow, so it needn't be nearer the real one than the gap without."], "structure": {"cell": {"a": 8.871, "c": 14.949}, "sites": [["Cs", "4a", 0, 0, 0.25], ["Tl", "8h", 0.1567, 0.6567, 0], ["Zn", "4b", 0, 0.5, 0.25], ["Br", "4c", 0, 0, 0], ["Br", "16l", 0.1496, 0.6496, 0.3507]], "relaxed_in": "r²SCAN+rVV10", "starting_structure": "a calculated one from the Alexandria database"}, "values": {"electron_mass_mₑ": 0.8, "electron_masses_by_direction_mₑ": {"in the ab plane": 0.64, "along c": 1.6}, "electron_density_of_states_mass_mₑ": 0.95, "effective_density_of_conduction_states_at_300_K_per_cm3": 2.3e+19, "conduction_bottom_at": "zone-boundary point k = (0, 0, 1)", "distance_to_the_next_conduction_band_eV": 0.04, "hole_mass_mₑ": 1.6, "hole_masses_by_direction_mₑ": {"in the ab plane": 1.1, "along c": 6.2}, "hole_density_of_states_mass_mₑ": 5.6, "effective_density_of_valence_states_at_300_K_per_cm3": 3.3e+20, "valence_top_at": "zone-boundary point k = (0.5, 0.5, 0)", "distance_to_the_next_valence_band_eV": 0.0}, "ground_state": {"method": "r²SCAN+rVV10", "program": "dft", "energy_above_hull_meV_per_atom": 0, "magnetic_order": "none"}, "run_times": {"this_property": ["r²SCAN+rVV10 single point with band energies, 6 runs (18 atoms, 16 k-points): from 15 s (bands at 18 k-points) to 87 s (bands at 320 k-points) on 16 vCPUs (Intel Xeon), summing to 5.2 min.", "r²SCAN+rVV10 single point with band energies (18 atoms, 16 k-points, bands at 1 k-point): 17 s on 4 vCPUs (Intel Xeon).", "BoltzTraP2, band interpolation and Boltzmann transport (18 atoms, 6 bands, 475 irreducible k-points): 9 s on 4 vCPUs (AMD EPYC).", "Together these used 85 vCPU-minutes."]}}